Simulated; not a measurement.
{"formula": "Na2GaAlSe4", "space_group": "I-4", "property": "spin–orbit splittings at the band edges", "method": {"name": "r²SCAN with spin–orbit coupling", "program": "dft", "known_error": "In our tests on 11 semiconductors with no atom heavier than tellurium, r²SCAN's split-off energies were typically 5% under the measured ones (in Carrier and Wei, arXiv:cond-mat/0403409), while its gaps are usually too narrow, and its spin splittings have had only one test against measurement (Sakano et al., arXiv:1205.3005)."}, "notes": ["The bands, and so the gap, were made self-consistent with spin–orbit coupling, with no atom moved.", "The remaining notes are on the crystal's structure and ground state.", "The gap in r²SCAN+rVV10 is typically 20 to 30% too narrow, by our tests."], "caution": "Some of these results are doubtful; see the notes after them.", "structure": {"cell": {"a": 6.64, "c": 9.307}, "sites": [["Na", "2a", 0, 0, 0], ["Na", "2c", 0, 0.5, 0.25], ["Ga", "2b", 0, 0, 0.5], ["Al", "2d", 0, 0.5, 0.75], ["Se", "8g", 0.1917, 0.2498, 0.6274]], "relaxed_in": "r²SCAN+rVV10", "starting_structure": "a calculated one from the Open Quantum Materials Database"}, "values": {"r²SCAN_gap_without_the_coupling_eV": 2.86, "r²SCAN_gap_with_the_coupling_eV": 2.81, "valence_top_at": "Γ", "conduction_bottom_at": "Γ", "valence_spin_splitting_meV": 8, "valence_spin_splitting_coefficient_α_eV_Å": 0.14, "conduction_spin_splitting_meV": 0, "conduction_spin_splitting_coefficient_α_eV_Å": "under 0.05"}, "ground_state": {"method": "r²SCAN+rVV10", "program": "dft", "energy_above_hull_meV_per_atom": 6, "magnetic_order": "none"}, "notes_on_the_results": {"notes": ["Without the coupling, the valence edge at Γ has three levels within 525 meV. With it, the second pair of levels there lies 445 meV lower than the first, and the third 748 meV lower. The closest fit to one threefold level has a split-off energy of 384 meV. That doesn't count as a value, since levels so far apart may be unrelated, and fit by chance.", "Without the coupling, the conduction edge isn't a threefold level that lies clear of the other bands, so it gets no split-off energy.", "Spins at the valence edge: the band's two branches lie 7.6 meV apart. The edge lies 0.028 Å⁻¹ from Γ, where time reversal makes them meet, and under 1 meV higher than the band there. Near Γ they part by 2αk, with a linear coefficient α of 0.14 eV Å across [0 0 1] and next to nothing along it. The spins turn the opposite way to k as k goes round the point, in Dresselhaus's pattern. Their component along any one axis makes up at most 50% of their squared length, with each direction of k weighted by its splitting squared. Rashba's pattern makes up 0% of the spins' squared length, with the same weights.", "Spins at the conduction edge: the band's two branches lie within 1 meV of each other. Near Γ they have no splitting that is linear in k, or one with a coefficient under 0.05 eV Å. The fit gives about 0.015, which is too small to be resolved here."]}, "run_times": {"this_property": ["r²SCAN single point, 2 runs (8 atoms): 8 s (4×4×4 k-mesh) and 13 s (192 k-points) on 4 vCPUs (Intel Xeon).", "r²SCAN single point with band energies, 2 runs (8 atoms, 4×4×4 k-mesh): 6 s (bands at 3 k-points) and 18 s (bands at 75 k-points) on 4 vCPUs (Intel Xeon).", "r²SCAN+SOC single point with band energies (8 atoms, 4×4×4 k-mesh, with a search for the band edges over many further k-points): 12 s on 16 vCPUs (AMD EPYC).", "Together these used 6.2 vCPU-minutes."]}}